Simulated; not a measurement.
{"formula": "Ni3Pt7Cu2", "space_group": "Fmmm", "property": "magnetocrystalline anisotropy and orbital moments", "method": {"name": "r²SCAN with spin–orbit coupling, in the projected form, by second variation, summed by tetrahedra", "program": "dft", "known_error": "On 20 ferromagnetic metals in our tests, given their measured structures and orders, it had the measured easy direction for 16 and the anisotropy constant within a factor of two for 10, but another order can reverse its sign. r²SCAN has no unique form for spins that can tilt. On 60 random magnets with small cells, in the DFT code but with smearing, older PAW data and coarser k-meshes, the spin–orbit part in its multicollinear form, which we trust less, differed from the projected form's by a median of 21%, and had the other sign for 6. In the projected form, second variation came within 10% of self-consistent runs for 56 of the 58 of those that had both."}, "notes": ["The anisotropy field is 2K/M, the magnetic hardness is √(K/μ₀M²), and the bound on the energy product is for a coercivity as large as that field.", "With so heavy an element, second variation can be a third off a self-consistent result.", "The anisotropy is for 0 K, and includes the dipolar energy. We haven't tested the orbital moments against measurements.", "An element's sites are numbered as they come in the structure.", "The remaining notes are on the crystal's structure and ground state.", "r²SCAN can give a metal moments that are too large, or that the real one lacks, and can choose the wrong order."], "structure": {"cell": {"a": 5.45, "b": 7.354, "c": 16.383}, "sites": [["Ni", "4a", 0, 0, 0], ["Ni", "8i", 0, 0, 0.3321], ["Pt", "4b", 0, 0, 0.5], ["Pt", "8f", 0.25, 0.25, 0.25], ["Pt", "16j", 0.25, 0.25, 0.086], ["Cu", "8i", 0, 0, 0.1684]], "relaxed_in": "r²SCAN", "starting_structure": "a calculated one from the Alexandria database"}, "values": {"anisotropy_constant_MJ_per_m3": 1.68, "anisotropy_energy_meV_per_magnetic_atom": 0.57, "easy_axis": "c", "hard_axis": "b", "direction_is_clear_of_the_k_point_error": true, "anisotropy_field_T": 13, "magnetic_hardness_parameter": 4.6, "bound_on_the_energy_product_kJ_per_m3": 20, "spin_magnetisation_T": 0.32, "orbital_moments_μB": {"spins along c": {"Ni1": -0.002, "Ni2": 0.017, "Pt1": -0.013, "Pt2": 0.085, "Pt3": 0.071, "Cu": -0.005}, "spins along a": {"Ni1": 0.024, "Ni2": 0.003, "Pt1": -0.007, "Pt2": 0.09, "Pt3": 0.07, "Cu": -0.007}}}, "ground_state": {"method": "r²SCAN", "program": "dft", "energy_above_hull_meV_per_atom": 26, "magnetic_order": "ferromagnetic"}, "notes_on_the_results": {"notes": ["Spin–orbit coupling is added to the collinear state by second variation. In r²SCAN the spin moments within atomic spheres are Ni1 1.09, Ni2 1.00, Pt1 0.07, Pt2 0.26, Pt3 0.24, Cu 0.04 μB.", "The easiest direction is c. Spins along a cost 0.57 meV per magnetic atom more, and along b, the hardest, 1.40. The barrier between the first two is K = 1.68 MJ/m³, to within about 0.13 from the k-points and how they are summed.", "In meV per magnetic atom, the energy along a less that along c is made of +0.54 from spin–orbit coupling in second variation with smearing, +0.03 from removing the smearing and +0.00 from the dipolar fields between the atoms (without a sample's shape). Half the change in each element's spin–orbit energy is Ni +0.00, Pt +0.29, Cu +0.01. That splits what two elements cause together equally between them, and would add up to the first part if second order were exact. Here the shares add up to +0.30, which is far from it, so they are at best a rough guide to which element causes the anisotropy.", "Orbital moments are means over a site's atoms, projected on orthogonalised (Löwdin) atomic orbitals, in second variation, and positive where parallel to the atom's spin.", "The dipolar part is summed over the spin density of the run without spin–orbit coupling. It leaves out each atom's field on itself, taking an atom to be all the points that lie nearest to it.", "In its projected form, r²SCAN sees the spin density only along the direction that is being tested, so a tilt of the spins away from that direction has no exchange field.", "By the DFT code's own check, the state without spin–orbit coupling may be unstable. No lower one was sought, and it could have another anisotropy.", "The finest k-mesh has 6,912 points. The directions' energies are summed on it by tetrahedra, which have no smearing but converge more slowly with the k-mesh. The density, the spin and orbital moments and the elements' shares have a Gaussian smearing of 0.1 eV. The PAW data and the cutoff, of 627 eV, are the defaults of the DFT code."]}, "run_times": {"this_property": ["r²SCAN single point (12 atoms, 256 k-points, spin-polarised): 30 s on 8 vCPUs (Intel Xeon).", "NumPy and SciPy, dipolar sum over the spin density: 5 s on 8 vCPUs (Intel Xeon).", "r²SCAN single point with force-theorem magnetic anisotropy, continued from the converged state, 3 runs (12 atoms, 256 k-points, spin-polarised): from 89 s to 10 min (6,912-point k-mesh for the non-self-consistent bands) on 8 vCPUs (Intel Xeon), summing to 16 min.", "Together these used 2.2 vCPU-hours."]}}